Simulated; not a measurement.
{"formula": "SrYOsO6", "space_group": "P-31c", "property": "magnetic ordering temperature, exchange couplings and magnons", "method": {"name": "r²SCAN linear response, with a classical Monte Carlo", "program": "The DFT code and UppASD 6.0.2"}, "notes": ["These values belong to the calculated collinear order, which may well not be the real one, and another order would have others.", "The spins are turned slightly, with all the electrons free to relax, and the energy is mapped on E = −Σ J e·e over pairs of unit vectors, so a positive J favours parallel spins.", "The Curie–Weiss temperature is much rougher than an ordering temperature, and can have the wrong sign where couplings compete.", "A coupling's neighbours are the number of such pairs that an atom of its first site has, on average.", "The values leave out spin–orbit coupling.", "The remaining notes are on the crystal's structure and ground state.", "Without a U, r²SCAN can turn an insulating oxide or halide with moments into a metal.", "The magnetic orders were compared without spin–orbit coupling, which is strong on Os, and can change which is lowest.", "r²SCAN can give a metal moments that are too large, or that the real one lacks, and can choose the wrong order."], "caution": "Some of these results are doubtful; see the notes after them.", "structure": {"cell": {"a": 5.54, "c": 10.205}, "sites": [["Sr", "2b", 0, 0, 0], ["Y", "2c", "1/3", "2/3", 0.25], ["Os", "2d", "2/3", "1/3", 0.25], ["O", "12i", 0.0479, 0.3924, 0.6452]], "relaxed_in": "r²SCAN", "starting_structure": "a calculated one from the Alexandria database"}, "values": {"curie_temperature_K": 165, "mean_field_temperature_K": 222, "curie_weiss_temperature_K": 222, "model_keeps_the_order": true, "magnon_bandwidth_meV": 173, "spin_wave_stiffness_meV_Å2": 520, "exchange_stiffness_pJ_per_m": 1.5, "mean_spins_with_what_they_induce_μB": {"Os": 1.0}, "chief_couplings": [{"pair": "Os–Os", "distance_Å": 5.54, "neighbours": 2, "J_meV": 9.8}, {"pair": "Os–Os", "distance_Å": 5.54, "neighbours": 4, "J_meV": 6.8}, {"pair": "Os–Os", "distance_Å": 6.02, "neighbours": 4, "J_meV": 2.5}, {"pair": "Os–Os", "distance_Å": 6.02, "neighbours": 2, "J_meV": 0.7}, {"pair": "Os–Os", "distance_Å": 8.18, "neighbours": 2, "J_meV": 1.2}, {"pair": "Os–Os", "distance_Å": 8.18, "neighbours": 2, "J_meV": 0.8}, {"pair": "Os–Os", "distance_Å": 8.18, "neighbours": 2, "J_meV": 0.4}, {"pair": "Os–Os", "distance_Å": 9.6, "neighbours": 6, "J_meV": -0.4}, {"pair": "Os–Os", "distance_Å": 9.88, "neighbours": 4, "J_meV": -0.25}, {"pair": "Os–Os", "distance_Å": 9.88, "neighbours": 6, "J_meV": -0.1}, {"pair": "Os–Os", "distance_Å": 9.88, "neighbours": 2, "J_meV": -0.01}]}, "ground_state": {"method": "r²SCAN", "program": "dft", "energy_above_hull_meV_per_atom": 68, "magnetic_order": "ferromagnetic"}, "notes_on_the_results": {"notes": ["An oxide or a halide without a gap is often a false metal, whose couplings can be far from the real crystal's.", "In this calculation it is a metal.", "All of one atom's couplings add up to: Os +57.3 meV. The model fades them out between 12 and 24 Å, and each sum is of the faded ones, though the chief couplings are given whole. Pairs that the crystal's symmetry relates have different couplings in this order, which no Heisenberg model on a rigid lattice would give. One cause may be that the order strains the cell, so that the pairs' lengths differ from those listed by up to 0.02 Å. The couplings are therefore averaged for all but the magnons, and then add up to: Os +57.3 meV.", "In the model this order is stable against every small turn, so no spiral, canting or other order lies lower.", "Moments this small change their size as they turn, which the model leaves out, so the temperatures may be wrong by a factor of two or more.", "The magnons are from linear spin-wave theory without anisotropy. Their stiffness is the geometric mean of three principal values that run from 360 to 670 meV Å². The higher magnons would be broadened by the electrons' spin flips. The model holds these small moments at a fixed size, so its magnons may be far off.", "The response is on a k-mesh of 405 points, with a smearing of 0.1 eV.", "A metal's distant couplings converge slowly. In our test on 142 metals of up to 16 atoms, by the force theorem, a k-mesh 1.5 times as fine, with the couplings faded out by 36 Å, changed the mean-field temperature by a median 1%. It changed those stiffnesses and magnon speeds that we would give as values by a median 3%, and one in ten by over 14%, and it reversed the order's stability against small turns in 9 of the metals.", "The remaining notes are on the crystal's structure and ground state.", "A distortion to a lower symmetry strains the crystal by up to 0.2% and shifts atoms by up to 0.01 Å, which is averaged out in the structure that is given."]}, "run_times": {"this_property": ["r²SCAN single point (18 atoms, 60 k-points, spin-polarised, light settings): 10 s on 16 vCPUs (Intel Xeon).", "r²SCAN single point with exchange couplings (18 atoms, 405 k-points, spin-polarised): 7.8 min on 16 vCPUs (Intel Xeon).", "UppASD, classical Heisenberg Monte Carlo temperature scan with the model's ground state and spin waves (2 spins and 430 couplings per cell, supercells of some thousands of spins): 5.9 min on 2 vCPUs (AMD EPYC).", "Together these used 2.3 vCPU-hours."]}}